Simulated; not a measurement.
{"formula": "Bi3AsS6", "space_group": "Cmc2_1", "property": "refractive index and optical absorption", "method": {"name": "r²SCAN with spin–orbit coupling, by independent particles, with the shift that would give HSE06's gap without the coupling, and without excitons, local fields or phonons", "program": "dft", "known_error": "In our tests it missed 15 measured gaps of compounds of Tl, Pb or Bi by 0.4 eV on average, mostly too low, and eight refractive indices were 4% too high."}, "notes": ["Each transition is smeared by 0.1 eV, which limits how well an onset is placed.", "Local fields, which are strong in a molecule or a molecular ion, would lower the index most along its bonds, and can halve the birefringence.", "The remaining notes are on the crystal's structure and ground state.", "Without spin–orbit coupling, the gap in r²SCAN+rVV10 of a compound of Pb, Bi or Po can be far wider than the real one, as it is in PbTe and Bi₂Te₃.", "With spin–orbit coupling a gap in r²SCAN+rVV10 is usually too narrow, so it needn't be nearer the real one than the gap without."], "structure": {"cell": {"a": 10.864, "b": 13.618, "c": 6.904}, "sites": [["Bi", "4a", 0, 0.1069, 0], ["Bi", "8b", 0.192, 0.3888, 0.025], ["As", "4a", 0, 0.3324, 0.5966], ["S", "4a", 0, 0.2688, 0.2079], ["S", "4a", 0, 0.4721, 0.8176], ["S", "8b", 0.1556, 0.2451, 0.7356], ["S", "8b", 0.169, 0.0266, 0.2393]], "relaxed_in": "r²SCAN+rVV10", "starting_structure": "a calculated one from the Alexandria database"}, "values": {"refractive_index_at_long_wavelengths": 3.54, "electronic_permittivity": 12.5, "refractive_index_at_589_nm": 4.3, "refractive_index_at_589_nm_by_polarisation": {"along a": 4.29, "along b": 4.21, "along c": 4.4}, "birefringence_at_long_wavelengths": 0.182, "birefringence_at_589_nm": 0.197, "abbe_number": null, "onset_of_direct_absorption_at_1_per_μm_eV": 1.51, "onset_above_band_gap_eV": 0.06, "onset_of_direct_absorption_at_10_per_μm_eV": 1.75, "direct_absorption_at_589_nm_per_μm": 24, "efficiency_of_an_ideal_solar_cell_0.5_μm_thick_by_direct_absorption_percent": 30.0}, "ground_state": {"method": "r²SCAN+rVV10", "program": "dft", "energy_above_hull_meV_per_atom": 89, "magnetic_order": "none"}, "notes_on_the_results": {"notes": ["Every transition is moved up by 0.36 eV, which without the coupling would make the least direct gap 2.08 eV, as in HSE06. The coupling narrows r²SCAN's least direct gap by 0.58 eV, to 1.14 eV, which the shift makes 1.50 eV. It narrows r²SCAN's band gap by 0.49 eV, and the same change turns the 1.95 eV in HSE06 into 1.45 eV.", "Some polarisation reaches 1 per μm at 1.50 eV, and at 1.58 eV all of them do, a spread of 0.08 eV. By axis, it is first reached at 1.58 eV along a, 1.50 eV along b and 1.51 eV along c.", "Up to 9 eV, the mean ε₂, smoothed, has a peak of 15 at 3.2 eV.", "Light of 589 nm lies above the direct gap, so the index there is the real part of a complex one, which we haven't tested and which can change fast with the wavelength. The mean index doesn't rise from 656 nm to 486, where it is 4.51 and 3.91, so it has no Abbe number.", "Sunlight (AM1.5G) offers 30.7 mA/cm² above the band gap of 1.45 eV, of which a film 500 nm thick on a mirror, with no reflection at its front, absorbs 28.3. With only the radiative loss of a perfect absorber with that gap, a film's efficiency would be 30.0%.", "Without the coupling, by the same functional and shift, absorption would reach 1 per μm at 2.08 eV, which is 0.13 eV above its band gap of 1.95 eV; at 589 nm the absorption would be 5.2 per μm and the index 4.35; a film's efficiency would be 19.4%."]}, "run_times": {"this_property": ["r²SCAN single point, 2 runs (20 atoms): 20 s (24 k-points) and 80 s (90 k-points) on 4 vCPUs (AMD EPYC).", "r²SCAN single point with band energies, 3 runs (20 atoms, 24 k-points): from 19 s (bands at 35 k-points) to 24 s (bands at 41 k-points) on 16 vCPUs (AMD EPYC), summing to 62 s.", "r²SCAN single point with band energies (20 atoms, 24 k-points, bands at 8 k-points): 25 s on 4 vCPUs (AMD EPYC).", "HSE06 single point with band energies (20 atoms, 36 k-points, bands at 8 k-points): 60 s on 32 vCPUs (AMD EPYC).", "r²SCAN+SOC single point with band energies (20 atoms, 24 k-points, with a search for the band edges over many further k-points): 55 s on 16 vCPUs (AMD EPYC).", "r²SCAN+SOC single point with independent-particle optics (20 atoms, 36 k-points, 972-point k-mesh for the optics, 186 empty bands): 1.9 h on 32 vCPUs (Intel Xeon).", "r²SCAN single point with independent-particle optics (20 atoms, 36 k-points, 972-point k-mesh for the optics, 93 empty bands): 8.2 min on 16 vCPUs (AMD EPYC).", "r²SCAN single point with independent-particle optics (20 atoms, 36 k-points, 93 empty bands): 21 min on 4 vCPUs (AMD EPYC).", "Together these used 66 vCPU-hours."]}}